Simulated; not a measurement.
{"formula": "C5H4ClNO3S", "space_group": "P2_1/c", "property": "spin–orbit splittings at the band edges", "method": {"name": "r²SCAN with spin–orbit coupling", "program": "dft", "known_error": "In our tests on 11 semiconductors with no atom heavier than tellurium, r²SCAN's split-off energies were typically 5% under the measured ones (in Carrier and Wei, arXiv:cond-mat/0403409), while its gaps are usually too narrow, and its spin splittings have had only one test against measurement (Sakano et al., arXiv:1205.3005)."}, "notes": ["The bands, and so the gap, were made self-consistent with spin–orbit coupling, with no atom moved.", "The crystal has an inversion, which with time reversal keeps every level twofold, so no band's spins are split.", "Coordinates of k are in the reciprocal axes of the conventional cell.", "The remaining notes are on the crystal's structure and ground state.", "In a crystal of molecules, the gap in r²SCAN+rVV10 was typically 35 to 45% narrower than by G₀W₀ in our tests."], "values": {"r²SCAN_gap_without_the_coupling_eV": 3.15, "r²SCAN_gap_with_the_coupling_eV": 3.15, "valence_top_at": "near k = (0, 0.29, 0.08)", "conduction_bottom_at": "zone-boundary point k = (0.5, 0, 0)", "valence_spin_splitting_meV": 0, "valence_spin_splitting_coefficient_α_eV_Å": 0, "conduction_spin_splitting_meV": 0, "conduction_spin_splitting_coefficient_α_eV_Å": 0}, "structure": {"cell": {"a": 7.1, "b": 6.6, "c": 14.607, "beta": 111.37}, "sites": [["C", "4e", 0.0176, 0.2307, 0.4031], ["C", "4e", 0.0861, 0.7107, 0.1978], ["C", "4e", 0.0913, 0.7239, 0.0361], ["C", "4e", 0.297, 0.6919, 0.2361], ["C", "4e", 0.3952, 0.681, 0.1703], ["H", "4e", 0.0221, 0.7394, 0.9572], ["H", "4e", 0.1795, 0.247, 0.9332], ["H", "4e", 0.3658, 0.6843, 0.0244], ["H", "4e", 0.4434, 0.1614, 0.3067], ["O", "4e", 0.3473, 0.1662, 0.1294], ["O", "4e", 0.3731, 0.0168, 0.8942], ["O", "4e", 0.3945, 0.6491, 0.91], ["N", "4e", 0.2915, 0.6946, 0.0736], ["S", "4e", 0.4441, 0.6694, 0.3653], ["Cl", "4e", 0.0519, 0.2062, 0.2279]], "relaxed_in": "r²SCAN+rVV10", "starting_structure": "a measured one from the Crystallography Open Database"}, "ground_state": {"method": "r²SCAN+rVV10", "program": "dft", "energy_above_hull_meV_per_atom": 272, "magnetic_order": "none"}, "notes_on_the_results": {"notes": ["Without the coupling, neither edge is a threefold level that lies clear of the other bands, so no split-off energy is given."]}, "run_times": {"this_property": ["r²SCAN single point, 2 runs (60 atoms): 10 s (18 k-points) and 47 s (64 k-points) on 16 vCPUs (Intel Xeon).", "r²SCAN single point with band energies, 2 runs (60 atoms, 18 k-points): 10 s (bands at 25 k-points) and 36 s (bands at 58 k-points) on 16 vCPUs.", "r²SCAN+SOC single point with band energies (60 atoms, 18 k-points, with a search for the band edges over many further k-points): 45 s on 16 vCPUs (Intel Xeon).", "Together these used 39 vCPU-minutes."]}}